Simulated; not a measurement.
{"material": "amorphous Hf₈₂Lu₁₈ oxide", "nominal_atomic_percent": {"Hf": 28.18, "Lu": 6.19, "O": 65.64}, "how_its_cells_were_made": "The learned potential PET-MAD-S 1.6 cooled 6 melts of about 99 atoms (starting temperature 4100 to 4500 K) at 90 to 99 K/ps, with its pressure corrected to DFT's, to 45% of their starting temperature, and then to 300 K in a few ps. VASP, in r²SCAN+rVV10 without spin, then relaxed each glass's atoms and volume at 0 K. Springs kept the hot anions from pairing. So fast a quench leaves more disorder than a real glass has, and the composition may really crystallise or unmix.", "cell": "Number 2 of 6. One cell's values scatter about the glass's.", "atoms_in_the_cell": {"Hf": 28, "Lu": 6, "O": 65}, "structure": {"method": "A learned potential's quench, last relaxed in r²SCAN+rVV10 by our DFT code.", "cubic_cell_side_angstrom": 10.734, "positions_angstrom": {"Hf": [[8.64, 9.4, 4.62], [2.52, 3.75, 5.42], [5.07, 5.74, 5.61], [7.71, 6.79, 2.98], [0.53, 9.58, 7.21], [7.92, 10.05, 7.75], [8.41, 9.35, 0.84], [2.44, 7.59, 5.41], [1.74, 0.1, 4.49], [5.49, 1.87, 9.1], [2.35, 1.91, 8.14], [7.4, 2.5, 1.46], [10.19, 4.16, 9.82], [1.5, 5.22, 2.43], [1.78, 9.85, 0.66], [4.73, 4.87, 2.2], [10.21, 0.72, 9.99], [4.07, 10.04, 6.75], [4.16, 7.28, 0.33], [5.65, 7.82, 8.34], [10.39, 6.07, 4.87], [4.93, 10.4, 0.73], [6.58, 1.71, 5.78], [9.46, 6.93, 7.84], [10.08, 2.01, 6.52], [10.06, 0.99, 2.5], [1.69, 7.22, 8.81], [4.94, 8.66, 3.28]], "Lu": [[4.49, 1.91, 3.41], [7.68, 4.17, 7.57], [4.34, 4.7, 8.76], [2.21, 2.64, 0.55], [7.15, 5.51, 0.03], [7.77, 4.0, 4.17]], "O": [[7.89, 0.15, 5.79], [6.62, 2.15, 3.79], [0.67, 4.53, 0.76], [4.87, 0.78, 5.59], [3.64, 8.86, 1.64], [9.22, 5.34, 3.37], [9.98, 0.44, 7.79], [1.25, 10.56, 2.6], [3.6, 2.83, 9.65], [0.83, 9.19, 5.26], [2.36, 8.64, 7.43], [4.29, 4.25, 4.29], [5.83, 5.86, 7.54], [8.61, 5.55, 9.13], [4.55, 9.09, 9.94], [0.92, 4.44, 4.34], [1.08, 2.9, 6.68], [6.94, 4.76, 2.13], [4.8, 5.17, 0.21], [0.41, 5.69, 8.88], [9.02, 9.99, 2.78], [1.98, 0.36, 6.7], [8.52, 2.88, 5.8], [10.69, 8.35, 8.73], [6.89, 8.62, 4.02], [3.54, 3.26, 7.17], [4.56, 7.98, 6.56], [8.49, 10.18, 9.66], [0.57, 6.95, 6.55], [8.99, 5.61, 6.37], [6.53, 9.39, 1.35], [2.99, 5.68, 6.19], [8.38, 7.31, 1.12], [9.31, 8.92, 6.59], [10.48, 9.85, 0.55], [6.7, 5.9, 4.51], [5.93, 9.78, 7.66], [8.48, 3.62, 0.19], [3.63, 6.67, 9.06], [10.52, 0.94, 4.69], [1.31, 0.01, 9.47], [4.11, 7.06, 4.27], [4.02, 0.69, 8.3], [6.22, 3.75, 9.18], [0.9, 2.64, 9.43], [7.68, 7.98, 8.14], [2.81, 3.69, 2.29], [1.29, 6.86, 3.84], [6.06, 7.15, 10.15], [8.62, 0.9, 0.94], [6.98, 1.48, 7.82], [2.6, 1.94, 4.45], [9.26, 7.6, 4.17], [3.08, 6.17, 1.77], [9.42, 3.02, 8.28], [5.59, 6.97, 2.13], [4.87, 10.7, 2.8], [5.28, 2.92, 1.7], [3.35, 9.47, 4.77], [6.18, 3.73, 6.04], [8.92, 2.59, 2.83], [2.0, 7.96, 10.63], [3.11, 0.67, 0.7], [0.34, 1.66, 0.91], [6.15, 1.15, 0.02]]}}, "density": {"method": "The volume that VASP's r²SCAN+rVV10 gave after the learned potential's quench.", "known_error": "It was 4% from the measured density (root mean square) in 45 oxide glasses and dense films.", "g_per_cm3": 9.52}, "thermal_conductivity": {"method": "Calculated by the harmonic theory of Allen and Feldman, in r²SCAN+rVV10 without spin, by our plane-wave PAW DFT code. That relaxed the cell's atoms again at its volume, to 0.003 eV/Å, and found its force constants by perturbation theory, at 500 eV and Γ. They were interpolated to 4×4×4 wavevectors, with the long-ranged forces of the Born charges. A mode's diffusivity sums its couplings to the others by the heat flux, and we gave that sum's delta function a Gaussian's standard deviation of 1.1 meV, which is four spacings of the lower half of the modes. The modes have Bose–Einstein statistics, and the structure is frozen at every temperature. Anharmonicity, the long free paths of sound waves, any electrons' heat and a film's interfaces are left out.", "known_error": "It usually reads low, and it failed its check on films. For about 55 bulk oxide glasses at room temperature, it gave a median 0.8 of the measured value, and 0.65 to 1.1 for eight in ten. About a quarter of those were measured as diffusivities, which we multiplied by our own heat capacities. For 19 oxide and nitride films the median was 0.8 too, but that range was 0.5 to 1.6, and it predicted the changes between one laboratory's films no better than assuming none. In–Zn and In–Ga–Zn oxides read 0.45 to 0.75, and no oxide of Hf or Zr could be checked. Other temperatures are nearly unchecked, and the cold values can be much lower still, as Si₃N₄'s was at 100 K.", "at_300_k_w_per_m_k": 0.833, "along_x_y_and_z_at_300_k_w_per_m_k": [0.824, 0.854, 0.822], "by_temperature_w_per_m_k": {"100 K": 0.408, "150 K": 0.563, "200 K": 0.683, "250 K": 0.771, "300 K": 0.833, "400 K": 0.911, "500 K": 0.955, "600 K": 0.98}}, "dielectric_response": {"method": "Perturbation theory in r²SCAN+rVV10 by our DFT code, on a shifted 2×2×2 mesh, with the ions' part from the harmonic modes at Γ. One soft mode can dominate that part in a cell.", "known_error": "These weren't themselves checked against measurements. In 356 oxide cells both constants were a median 2% above those of a method in VASP, whose static constant erred by about 25% against measured oxides. That one was 1.6 to 1.8 times too high for five of nine films with much La or Zr, and only 0.4 to 0.6 of the four highest measured constants, those of Nb₂O₅, SrTa₂O₆, LaLuO₃ and a bismuth borate.", "electronic_dielectric_constant": 4.35, "static_dielectric_constant": 20.9, "mean_born_charges_e": {"Hf": 4.96, "Lu": 3.79, "O": -2.49}}, "run_times": ["r²SCAN+rVV10 relaxation, perturbation theory with a field and Allen–Feldman sums in our DFT code (99 atoms): 961 s on 16 vCPUs (AMD EPYC)."]}